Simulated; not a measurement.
{"material": "amorphous Si₅₀K₃₀P₁₂Na₈ oxide", "nominal_atomic_percent": {"K": 12.05, "Na": 3.21, "O": 59.84, "P": 4.82, "Si": 20.08}, "how_its_cells_were_made": "The learned potential PET-MAD-S 1.6 cooled 6 melts of about 100 atoms (starting temperature 3900 to 4500 K) at 85 to 98 K/ps, with its pressure corrected to DFT's, to 45% of their starting temperature, and then to 300 K in a few ps. VASP, in r²SCAN+rVV10 without spin, then relaxed each glass's atoms and volume at 0 K. Springs kept the hot anions from pairing. So fast a quench leaves more disorder than a real glass has, and the composition may really crystallise or unmix.", "cells": 6, "density": {"method": "The volume that VASP's r²SCAN+rVV10 gave after the learned potential's quench.", "known_error": "It was 4% from the measured density (root mean square) in 45 oxide glasses and dense films.", "g_per_cm3": 2.34}, "thermal_conductivity": {"method": "Calculated by the harmonic theory of Allen and Feldman, in r²SCAN+rVV10 without spin, by our plane-wave PAW DFT code. That relaxed each cell's atoms again at its volume, to 0.003 eV/Å, and found its force constants by perturbation theory, at 500 eV and Γ. They were interpolated to 4×4×4 wavevectors, with the long-ranged forces of the Born charges. A mode's diffusivity sums its couplings to the others by the heat flux, and we gave that sum's delta function a Gaussian's standard deviation of 1.3 meV, which is four spacings of the lower half of the modes. The modes have Bose–Einstein statistics, and the structure is frozen at every temperature. Anharmonicity, the long free paths of sound waves, any electrons' heat and a film's interfaces are left out.", "known_error": "It usually reads low, and it failed its check on films. For about 55 bulk oxide glasses at room temperature, it gave a median 0.8 of the measured value, and 0.65 to 1.1 for eight in ten. About a quarter of those were measured as diffusivities, which we multiplied by our own heat capacities. For 19 oxide and nitride films the median was 0.8 too, but that range was 0.5 to 1.6, and it predicted the changes between one laboratory's films no better than assuming none. In–Zn and In–Ga–Zn oxides read 0.45 to 0.75, and no oxide of Hf or Zr could be checked. Other temperatures are nearly unchecked, and the cold values can be much lower still, as Si₃N₄'s was at 100 K.", "numerical_tests": "In tests on three to fourteen oxide cells each, other k-points, a higher cutoff or HSE06 moved the value at 300 K by under 2%. Twice the atoms moved Al₂O₃'s by 2%, and SiO₂'s by −1 ± 8%. VASP's force constants, with our own sum, agreed within 3% in two cells.", "cautions": ["Some of these results are doubtful; see the notes after them."], "at_300_k_w_per_m_k": 0.54, "its_standard_error_over_the_cells": 0.009, "by_cell_at_300_k_w_per_m_k": {"1": 0.533, "2": 0.568, "3": 0.501, "4": 0.557, "5": 0.541, "6": 0.541}, "thermal_diffusivity_at_300_k_mm2_per_s": 0.311, "by_temperature_w_per_m_k": {"100 K": 0.332, "150 K": 0.415, "200 K": 0.47, "250 K": 0.51, "300 K": 0.54, "400 K": 0.584, "500 K": 0.612, "600 K": 0.631}, "notes_on_the_results": {"cautions": ["In cell 6, some interpolated modes away from Γ are imaginary, and are left out."]}}, "minimum_thermal_conductivity": {"method": "Cahill and Pohl's formula, for comparison, with the speeds of sound from Voigt's averages of VASP's r²SCAN+rVV10 elastic constants. For those a learned potential proposed how the ions follow a strain.", "known_error": "For about 75 oxides and nitrides, the value at 300 K was a median 1.0 times the measured one, and 0.7 to 1.6 for eight in ten. Such cells' Young's moduli average about a fifth under the measured ones, so the speeds are probably a tenth low.", "longitudinal_and_transverse_speeds_km_per_s": [4.38, 2.49], "at_300_k_w_per_m_k": 0.77, "at_high_temperature_w_per_m_k": 0.83}, "thermodynamics": {"method": "Our harmonic sums over the same r²SCAN+rVV10 modes of our DFT code, at constant volume.", "known_error": "They weren't checked against measurements. They leave out anharmonicity, expansion, the glass transition and the configurational entropy.", "heat_capacity_j_per_g_k": {"100 K": 0.345, "150 K": 0.48, "200 K": 0.586, "250 K": 0.672, "300 K": 0.743, "400 K": 0.85, "500 K": 0.923, "600 K": 0.972}, "vibrational_entropy_at_300_k_j_per_k_and_mole_of_atoms": 19.1, "zero_point_energy_mev_per_atom": 89.1}, "vibrations": {"method": "Our sums over the same harmonic r²SCAN+rVV10 modes and Allen–Feldman diffusivities of our DFT code, with the cells pooled. A participation ratio is 1 where all atoms share a mode's energy equally.", "known_error": "They weren't checked against measurements. In four cells of various glasses, VASP's wavenumbers agreed within about 5 cm⁻¹ (root mean square). So small a cell describes the lowest band poorly, and overstates a localised mode's participation ratio.", "columns": ["per cent of the modes", "their mean diffusivity in mm²/s", "per cent of the conductivity at 300 K", "their mean participation ratio at Γ", "per cent of the infrared intensity at Γ, by the Born charges of every cell"], "by_wavenumber_per_cm": {"0 to 100": [12.1, 0.529, 31.0, 0.27, 0.9], "100 to 200": [17.8, 0.39, 32.4, 0.3, 2.8], "200 to 300": [11.1, 0.269, 13.0, 0.35, 2.1], "300 to 400": [10.7, 0.216, 9.0, 0.37, 3.2], "400 to 500": [10.1, 0.207, 7.1, 0.38, 9.1], "500 to 600": [5.8, 0.114, 1.9, 0.27, 3.2], "600 to 700": [4.4, 0.138, 1.4, 0.27, 3.1], "700 to 800": [5.7, 0.157, 1.6, 0.23, 6.2], "800 to 900": [3.1, 0.076, 0.3, 0.12, 7.3], "900 to 1000": [4.4, 0.101, 0.5, 0.11, 18.9], "1000 to 1100": [6.8, 0.171, 0.9, 0.18, 24.9], "1100 to 1200": [6.4, 0.201, 0.8, 0.17, 14.3], "1200 to 1300": [1.4, 0.071, 0.0, 0.04, 3.9], "1300 to 1400": [0.1, 0.027, 0.0, 0.03, 0.1]}}, "dielectric_response": {"method": "Perturbation theory in r²SCAN+rVV10 by our DFT code, on a shifted 2×2×2 mesh, with the ions' part from the harmonic modes at Γ. One soft mode can dominate that part in a cell, so these are medians over every cell.", "known_error": "These weren't themselves checked against measurements. In 356 oxide cells both constants were a median 2% above those of a method in VASP, whose static constant erred by about 25% against measured oxides. That one was 1.6 to 1.8 times too high for five of nine films with much La or Zr, and only 0.4 to 0.6 of the four highest measured constants, those of Nb₂O₅, SrTa₂O₆, LaLuO₃ and a bismuth borate.", "electronic_dielectric_constant": 2.19, "static_dielectric_constant": 6.32, "mean_born_charges_e": {"K": 1.17, "Na": 1.08, "O": -1.56, "P": 3.13, "Si": 3.0}}, "run_times": ["r²SCAN+rVV10 relaxation, perturbation theory with a field and Allen–Feldman sums in our DFT code, 6 runs (98 to 100 atoms): 482 to 708 s each on 16 vCPUs (AMD EPYC)."]}